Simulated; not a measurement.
{"formula": "CaRh2Ga2", "space_group": "P4/nmm", "property": "orbital make-up of the electronic states", "method": {"name": "r²SCAN, with Löwdin's projections of the states", "program": "our DFT code", "known_error": "In our tests on 61 crystals, our DFT code and VASP agreed within 0.05 eV on a centre and 1 point on a share nine times in ten, but another choice of orbitals often changes a share by 10 to 60% of itself, and typically moves a centre by 0.1 eV, or by 0.3 for an early metal's d and 0.7 for a metal's p."}, "notes": ["Our DFT code projects the states on free atoms' orbitals, made orthogonal by Löwdin's method, and our own script averages over energy, so counts and shares are approximate.", "A shell's centre is the mean energy of the middle 80% of its filled states, over all its element's atoms, and its marks are the means around their 10% and 90% points. Its count includes its share of the bonds, so a formally empty shell has one too.", "Energies are from the Fermi level, and states are counted down to −12 eV, or −17 for Ga 4s and Ga 4p. A shell may have gaps between its marks, so its centre is a mean and needn't be a level. Weight in a distant band can pull a mark far out, and the centre too.", "Densities of states are of both spins, and are converged to about 5%, except beside narrow peaks and in dips. Those at the Fermi level are averaged over about 0.1 eV, so beside a steep edge they take in its tail.", "The rest of the states lies in shells that aren't named, such as most elements' outer s, or in no orbital, as between the atoms. Most metals' empty p shells aren't projected on, so their neighbours' counts and shares take in part of that weight.", "The empty d shell of Ca is projected on for the shares, and not for the counts.", "The d shell of Ca is wide enough to take in part of the neighbours' states, so its weight at the Fermi level can be too high."], "caution": "The crystal's structure or ground state is in some doubt; see the notes after the results.", "structure": {"origin_choice": 2, "cell": {"a": 4.291, "c": 9.801}, "sites": [["Ca", "2c", 0.25, 0.25, 0.2373], ["Rh", "2a", 0.75, 0.25, 0], ["Rh", "2c", 0.25, 0.25, 0.6255], ["Ga", "2b", 0.75, 0.25, 0.5], ["Ga", "2c", 0.25, 0.25, 0.8767]], "relaxed_in": "r²SCAN", "starting_structure": "a calculated one from the Open Quantum Materials Database"}, "values": {"filled_shells": {"Rh 4d": {"electrons_per_atom": 8.5, "centre_eV": -2.33, "lower_mark_eV": -4.1, "upper_mark_eV": -1.1}, "Ga 4s": {"electrons_per_atom": 1.2, "centre_eV": -6.77, "lower_mark_eV": -8.4, "upper_mark_eV": -3.0}, "Ga 4p": {"electrons_per_atom": 2.2, "centre_eV": -2.97, "lower_mark_eV": -5.7, "upper_mark_eV": -0.7}}, "states_at_the_fermi_level_per_eV_per_atom": 0.33, "mean_states_per_eV_per_atom_in_ranges_from_the_fermi_level": {"−1.5 to 0 eV": 0.65, "−0.3 to 0 eV": 0.35, "0 to 0.3 eV": 0.34, "0 to 1.5 eV": 0.43}, "shares_at_the_fermi_level_percent": {"Rh 4d": 39, "Ga 4p": 37, "Ca 3d": 10, "Ga 4s": 6, "the rest": 8}, "states_at_the_fermi_level_per_eV_per_atom_of_its_element": {"Ca 3d": 0.16, "Rh 4d": 0.32, "Ga 4s": 0.051, "Ga 4p": 0.3}}, "ground_state": {"method": "r²SCAN", "program": "our DFT code", "energy_above_hull_meV_per_atom": 14, "magnetic_order": "none"}, "notes_on_the_results": {"notes": ["Within 1.5 eV of the Fermi level the density of states, per eV and atom and averaged over about 0.1 eV, is highest (1.80) at the lower end of that range. Within 1.5 eV of the Fermi level it is lowest (0.33) at +0.05 eV.", "The remaining notes are on the crystal's structure and ground state.", "The crystal lies 14 meV per atom above another structure of this formula, one from OQMD in space group I4/mmm."]}, "run_times": {"this_property": ["Our DFT code, r²SCAN single point with density of states, 2 runs (10 atoms, 256 k-points, 1,575-point k-mesh for the density of states): 17 to 19 s each on 16 vCPUs (AMD EPYC).", "Of these, the runs added for the analysis of the shells (methods run: r²SCAN) used 5.1 vCPU-minutes.", "Of these, the runs added for the analysis of the Fermi level (methods run: r²SCAN) used 4.5 vCPU-minutes.", "A calculation may also rest on runs that weren't added for it."]}}